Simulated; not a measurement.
{"formula": "NaTl3Cu4Te2O12", "space_group": "C2/m", "property": "effective masses", "method": {"name": "r²SCAN without spin–orbit coupling or phonons, as the bare bands' conductivity masses, averaged over each edge's carriers at 300 K", "program": "The DFT code and BoltzTraP2 26.3.1", "known_error": "We have no test on magnets or on bands as narrow as its holes', whose masses depend strongly on the functional, and whose real carriers often hop as small polarons."}, "notes": ["A carrier's mass is the harmonic mean over directions.", "The distance to the next band is the least at one k-point, among the states within 0.1 eV of the edge.", "Spin–orbit coupling on its heavy atoms can change the masses markedly.", "The moments are held in their order, which a real crystal may have lost at 300 K. Another order, even of nearly the same energy, can halve or double a heavy mass.", "The remaining notes are on the crystal's structure and ground state.", "r²SCAN binds monovalent Cu in oxides too weakly against divalent Cu and the metal, by about 0.1 eV for each Cu atom in our test against measurement. So it makes Cu₂O unstable against CuO and Cu, though the real one is stable.", "r²SCAN can choose the wrong magnetic order, or give one to a crystal that really has none."], "caution": "Some of these results are doubtful; see the notes after them.", "structure": {"cell": {"a": 13.003, "b": 9.377, "c": 5.236, "beta": 104.82}, "sites": [["Na", "2a", 0, 0, 0], ["Tl", "2b", 0, 0.5, 0], ["Tl", "4h", 0, 0.2501, 0.5], ["Cu", "8j", 0.2368, 0.1639, 0.2594], ["Te", "4i", 0.2128, 0, 0.764], ["O", "4i", 0.1116, 0, 0.4352], ["O", "4i", 0.3046, 0, 0.1333], ["O", "8j", 0.1415, 0.1505, 0.9062], ["O", "8j", 0.1981, 0.3567, 0.352]], "relaxed_in": "r²SCAN", "starting_structure": "a calculated one from the Materials Project"}, "values": {"electron_mass_mₑ": 2.8, "electron_masses_by_direction_mₑ": {"along b": 2.1, "at 2° from c": 2.5, "at 2° from the normal to the bc plane": 5.2}, "electron_density_of_states_mass_mₑ": 2.4, "effective_density_of_conduction_states_at_300_K_per_cm3": 9.4e+19, "distance_to_the_next_conduction_band_of_its_spin_eV": 0.17, "hole_mass_mₑ": 16, "hole_masses_by_direction_mₑ": {"along b": 8.2, "at 17° from c": 24, "at 17° from the normal to the bc plane": 35}, "hole_density_of_states_mass_mₑ": 9.7, "effective_density_of_valence_states_at_300_K_per_cm3": 7.6e+20, "distance_to_the_next_valence_band_of_its_spin_eV": 0.0}, "ground_state": {"method": "r²SCAN", "program": "dft", "energy_above_hull_meV_per_atom": 10, "magnetic_order": "antiferromagnetic"}, "notes_on_the_results": {"notes": ["The gap of these bands, 1.24 eV, is well under HSE06's, 3.09, but HSE06 can overstate the gaps of such compounds, so either may be the nearer.", "The magnetic cell is twice as large as the crystal's primitive cell. That folds the bands, so the next band can be the same one, brought from another wavevector.", "The remaining notes are on the crystal's structure and ground state.", "Without a U, the gap in r²SCAN of a compound with moments on an open d shell can be several times too narrow."]}, "run_times": {"this_property": ["r²SCAN single point with band energies, 7 runs (44 atoms, 72 k-points, spin-polarised): from 60 s (bands at 33 k-points) to 5.3 min (bands at 224 k-points) on 16 vCPUs (AMD EPYC), summing to 22 min.", "BoltzTraP2, band interpolation and Boltzmann transport (44 atoms, 24 bands, 311 irreducible k-points): 9 s on 4 vCPUs (AMD EPYC).", "Together these used 6.0 vCPU-hours."]}}